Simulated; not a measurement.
{"formula": "CaAl2O(BO3)2", "space_group": "R-3c", "property": "point defect", "of": {"defect": "Si on B's site"}, "method": {"name": "HSE06 supercell at one k-point, with the atoms held where r²SCAN left them after a search in PBEsol, and corrected for its size", "program": "VASP 6.6.1, with our DFT code for the band gap and the permittivities, and pydefect 0.10.1 for the correction"}, "notes": ["Charges from +1 to −1 were calculated, in a supercell of 96 atoms whose images lie 9.6 Å apart. There, at one mean-value k-point, away from Γ, VASP relaxed eleven defect structures with PBEsol, and then, with r²SCAN, the best at each charge that the defect held. A relaxation stops, often at its first step in the second functional, once it is predicted to gain under 4 meV more in the first or 8 meV in the second, and that gain is counted. One that runs out of steps may have up to 50 meV left. The size correction (after Kumagai and Oba) uses a static permittivity of 4.1 to 6.3 by axis.", "Only the nearest neighbours are listed, so longer bonds may be left out.", "The remaining notes are on the crystal's structure and ground state.", "The gap in r²SCAN is typically 20 to 30% too narrow, by our tests."], "caution": "Some of these results are doubtful; see the notes after them.", "structure": {"cell": {"a": 4.821, "c": 46.675}, "sites": [["Ca", "6b", 0, 0, 0], ["Al", "12c", 0, 0, 0.2141], ["B", "12c", 0, 0, 0.1343], ["O", "6a", 0, 0, 0.25], ["O", "36f", 0.0316, 0.4032, 0.0314]], "relaxed_in": "r²SCAN", "starting_structure": "a calculated one from the Materials Project"}, "values": {"host_band_gap_eV": 6.59, "stable_charges": [1, 0, -1], "transition_levels": [{"charges": "+1/0", "above_valence_band_eV": 3.24, "below_conduction_band_eV": 3.34}, {"charges": "0/-1", "above_valence_band_eV": 4.79, "below_conduction_band_eV": 1.8}]}, "ground_state": {"method": "r²SCAN", "program": "our DFT code", "energy_above_hull_meV_per_atom": 20, "magnetic_order": "none"}, "notes_on_the_results": {"notes": ["VASP then ran HSE06 on three of the defect's structures and on the perfect cell, with the atoms held. Those are the states that were stable in r²SCAN or might become so, and the hybrid hasn't tested any other charge. The valence-band top is the perfect cell's highest level, moved by r²SCAN's step from its k-point to the true top, and the gap of 6.6 eV is HSE06's by our DFT code.", "As the Fermi level rises through the gap, the defect's charge goes from +1 to 0, then −1. (+1/0) lies 3.24 eV above the valence-band top and 3.34 eV below the conduction-band bottom. (0/−1) lies 4.79 eV above the valence-band top and 1.80 eV below the conduction-band bottom.", "Counting from the valence-band top, the study from r²SCAN's energies, in the same gap, has (+1/0) at 3.17 eV; (0/−1) at 4.77 eV.", "At a charge of +1, it has 3 O at 1.55 Å, where B had 3 O at 1.37 Å. At a charge of 0, with one unpaired electron and 55% of the atoms' spin on one Si, it has 3 O at 1.62 Å, where B had 3 O at 1.37 Å, and lies 0.6 Å off the site. At a charge of −1, it has 3 O at 1.71 Å, where B had 3 O at 1.37 Å, and lies 0.9 Å off the site.", "HSE06 often makes so wide a gap too narrow, by a few tenths of an eV or, in the widest, by over 2 eV, so levels may lie further from one edge or both than is given, and one just inside the true gap may be missed."], "on_the_method": {"known_error": "Twenty donors' levels were 0.13 eV from measured ones on average, but the eight deeper than 0.1 eV were 0.3 off and the worst 1.2."}}, "run_times": {"this_property": ["Our DFT code, r²SCAN single point (24 atoms, 49 k-points): 8 s on 4 vCPUs (Intel Xeon 6975P-C).", "Our DFT code, HSE06 single point (24 atoms, 16 k-points): 17 s on 16 vCPUs (AMD EPYC).", "Our DFT code, r²SCAN single point with band energies (24 atoms, 100 k-points, bands at 4 k-points): 10 s on 4 vCPUs (AMD EPYC).", "Our DFT code, r²SCAN DFPT Γ-point phonons, permittivity and Born charges with their ground state (24 atoms, 49 k-points, further k-points of its own for the field's response): 34 s on 16 vCPUs (AMD EPYC).", "pydefect, finite-size charge corrections, 12 runs: 2 to 4 s each on 4 vCPUs, summing to 38 s.", "Its runs, timed or not, include those on the perfect crystal, and the semilocal search for the defect's structures."]}}